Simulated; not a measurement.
{"formula": "V6C5", "space_group": "C2/m", "property": "optical response and colour of a metal", "method": {"name": "r²SCAN", "program": "dft", "known_error": "In our tests on 21 metals, its reflectance near 633 nm missed the measured one by 4 percentage points in the median, but by 19 to 28 in copper, TiN and AuAl₂, and in an earlier test by 38 in VN."}, "notes": ["The spectrum is that of independent particles, without local fields or spin–orbit coupling. The free electrons' damping isn't calculated, but taken as 0.1 eV. The transitions between bands are smeared by 0.1 eV, and their lifetimes, which would smooth peaks and dips, are left out.", "A reflectance is a flat surface's at normal incidence, and the colour is that of its mirror reflection in daylight. They and ε are means over polarisations. The film is free-standing and has that mean ε, and the sunlight is AM1.5G. The sphere is far smaller than the wavelength, and a value for a range is a mean over photon energy.", "The lowest plasmon is taken as the first energy at which ε₁ rises through zero with an ε₂ under 2, or under 5 if that zero is sharp. The strongest peak of energy loss can lie far higher. Over 8 eV ε₁ often grazes zero, so the plasmon can be many eV wide, and another zero could have counted. Its energy hasn't been tested against measurement."], "structure": {"cell": {"a": 5.09, "b": 8.78, "c": 5.067, "beta": 109.67}, "sites": [["V", "4i", 0.2311, 0, 0.7695], ["V", "8j", 0.2345, 0.1805, 0.2446], ["C", "2a", 0, 0, 0], ["C", "4g", 0, 0.336, 0], ["C", "4h", 0, 0.1662, 0.5]], "relaxed_in": "r²SCAN", "starting_structure": "a calculated one from the Alexandria database"}, "values": {"unscreened_plasma_energy_of_free_electrons_eV": 3.23, "least_unscreened_plasma_energy_over_polarisations_eV": 2.99, "polarisation_of_plasmon_and_onset": "in the direction in which the crystal conducts best", "lowest_plasmon_eV": 12.55, "interband_onset_eV": null, "reflectance_percent": {"450 nm": 47, "550 nm": 52, "633 nm": 56, "650 nm": 56}, "permittivity_at_633_nm": {"ε1": -1.0, "ε2": 22}, "interband_ε2": {"0.5 eV": 66, "0.75 eV": 57, "1 eV": 46, "1.25 eV": 37, "1.5 eV": 30, "2 eV": 21, "3 eV": 15, "5 eV": 12}, "plasmonic_quality_−ε1/ε2_at_633_nm": 0.05, "colour_CIELAB": {"L*": 78, "a*": 1, "b*": 6, "C*": 7}, "sunlight_absorbed_by_an_opaque_piece_percent": 42, "daylight_through_a_10_nm_film_percent": 25, "width_of_hyperbolic_range_eV": 0.0, "absorption_of_a_small_sphere_in_water_um2_per_um3": {"400 to 700 nm": 15, "700 to 1350 nm": 4.4}, "mean_interband_ε2_from_800_to_2500_nm": 46}, "ground_state": {"method": "r²SCAN", "program": "dft", "energy_above_hull_meV_per_atom": 0, "magnetic_order": "none"}, "notes_on_the_results": {"notes": ["The free electrons' plasma energy is 3.23 eV (3.5 at 13° from a, 3.2 along b and 3.0 at 32° from c). The plasmon is given for light polarised in the direction in which the crystal conducts best. That polarisation's ε₁ first rises through zero at 0.73 eV, but with an ε₂ of 50 that is too damped to count as a plasmon. The lowest zero that is sharp, or has little loss, is the plasmon at 12.55 eV.", "For light polarised in the direction in which the crystal conducts best, the ε₂ of the transitions between bands is already over 1 at 0.3 eV, the lowest energy that is looked at, so no onset is given. A clear window, in which it stays under 1 just above the plasmon, is looked for only where the plasmon lies under 5 eV.", "At 633 nm, by axis, ε is −3.3 + 25i along c, −0.91 + 20i perpendicular to the bc plane and 1.1 + 21i along b. Depending on the polarisation, the reflectance runs from 54 to 60%, a contrast of 6 points.", "The absorption of a small sphere of it in water has no strong, clear peak between 0.5 and 5 eV, but rises to 40 μm² per μm³ by 5 eV. The sphere's plasmon needs ε₁ near −3.5 and a small ε₂.", "From 1.65 eV to 2.83 eV, ε₁ is negative for one polarisation and positive for another, and that is the widest of several such stretches. But to count as hyperbolic it has to be larger in size than ε₂ in both, and no such range is 0.05 eV wide. Within that stretch it comes nearest at 2.44 eV, where ε is −2.2 + 14i nearly perpendicular to the ab plane and 2.5 + 17i along b."]}, "run_times": {"this_property": ["r²SCAN single point with independent-particle optics (11 atoms, 576 k-points, 67 empty bands): 23 min on 16 vCPUs (AMD EPYC)."]}}